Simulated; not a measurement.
{"formula": "BaCu(CO3)F2", "space_group": "Pbcm", "property": "band gap", "method": {"name": "HSE06, without phonons or spin–orbit coupling", "program": "dft", "known_error": "In our tests on nine magnetic oxides of copper, HSE06's gap was always wider than the measured one, by 1.4 eV on average."}, "notes": ["Excitations within a partly filled d shell can absorb light far below this gap.", "Coordinates of k are in the reciprocal axes of the conventional cell.", "The remaining notes are on the crystal's structure and ground state.", "r²SCAN can choose the wrong magnetic order, or give one to a crystal that really has none."], "caution": "The crystal's structure or ground state is in some doubt; see the notes after the results.", "values": {"band_gap_eV": 3.99, "gap_type": "direct", "valence_top_at": "zone-boundary point k = (0.5, 0, 0)", "conduction_bottom_at": "zone-boundary point k = (0.5, 0, 0)", "least_direct_gap_eV": 3.99, "sizes_of_the_largest_moments_within_atomic_spheres_μB": {"Cu": 0.78}}, "structure": {"cell": {"a": 4.91, "b": 8.52, "c": 9.536}, "sites": [["Ba", "4c", 0.2262, 0.25, 0], ["Cu", "4d", 0.256, 0.5868, 0.25], ["C", "4d", 0.2908, 0.9166, 0.25], ["O", "4d", 0.1185, 0.803, 0.25], ["O", "4d", 0.2105, 0.0577, 0.25], ["O", "4d", 0.4509, 0.3847, 0.25], ["F", "8e", 0.2604, 0.5854, 0.0495]], "relaxed_in": "r²SCAN", "starting_structure": "a measured one from the Crystallography Open Database"}, "ground_state": {"method": "r²SCAN", "program": "dft", "energy_above_hull_meV_per_atom": 0, "band_gap_eV": 1.24, "magnetic_order": "ferromagnetic", "kind_of_order_is_decided_in_this_method": false}, "notes_on_the_results": {"notes": ["Both edges belong to the minority spin.", "The valence bands are as high at the zone-boundary point k = (0.5, 0, 0.5), to within 0.01 eV.", "The conduction bands are as low at Γ, to within 0.01 eV.", "The remaining notes are on the crystal's structure and ground state.", "The magnetic order is undecided, since the lowest states are too close to rank with confidence."]}, "run_times": {"this_property": ["HSE06 single point with band energies (32 atoms, 45 k-points, bands at 2 k-points, spin-polarised): 4.4 min on 32 vCPUs (AMD EPYC)."]}}